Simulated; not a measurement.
{"formula": "Ag2SbBS4", "space_group": "Pmn2_1", "property": "elastic stiffness", "method": {"name": "r²SCAN, from the stresses under strains of about 1% with the atoms relaxed, at 0 K", "program": "dft", "known_error": "In our tests of r²SCAN on semiconductors and insulators without moments, the bulk modulus was typically 6% from the measured one (167 crystals), and the shear modulus 4%, mostly too high (57)."}, "notes": ["The constants are the independent ones, in Voigt's notation, with x along a and y in the plane of a and b.", "The first three moduli are a polycrystal's, as Hill's means of Reuss's and Voigt's bounds, and they give the sound speeds and the Debye temperature. The hydrostatic bulk modulus is a single crystal's, in the limit of zero pressure. The minimum conductivity is Cahill's estimate of what vibrations alone would carry in the same solid fully disordered, at high temperature, and isn't the crystal's.", "An elastically stable crystal can still have unstable vibrations.", "The values leave out spin–orbit coupling.", "The remaining notes are on the crystal's structure and ground state.", "r²SCAN puts Cu's and Ag's filled d levels too high, so such a compound's gap is typically 0.6 to 1.1 eV too narrow, and can close."], "caution": "Some of these results are doubtful; see the notes after them.", "values": {"bulk_modulus_GPa": 59.9, "shear_modulus_GPa": 19.2, "young_modulus_GPa": 52.0, "poisson_ratio": 0.36, "elastically_stable": true, "elastic_constants_GPa": {"C11": 150, "C12": 35.2, "C13": 38.7, "C22": 80.1, "C23": 35.5, "C33": 108, "C44": 6.0, "C55": 21.8, "C66": 14.4}, "density_g_per_cm3": 4.83, "hydrostatic_bulk_modulus_GPa": 58.1, "bulk_modulus_bounds_GPa": [58.1, 61.8], "shear_modulus_bounds_GPa": [14.7, 23.7], "universal_anisotropy_index": 3.1, "bulk_over_shear_modulus": 3.13, "young_moduli_along_x_y_z_GPa": [129, 64.7, 87.9], "linear_compressibilities_along_x_y_z_per_TPa": [3.27, 8.73, 5.24], "longitudinal_sound_speed_km_per_s": 4.21, "transverse_sound_speed_km_per_s": 1.99, "mean_sound_speed_km_per_s": 2.24, "debye_temperature_K": 244, "minimum_lattice_thermal_conductivity_W_per_m_K": 0.61}, "structure": {"cell": {"a": 8.461, "b": 6.434, "c": 6.02}, "sites": [["Ag", "4b", 0.2524, 0.1869, 0], ["Sb", "2a", 0, 0.2893, 0.4675], ["B", "2a", 0, 0.6552, 0.9903], ["S", "2a", 0, 0.371, 0.8803], ["S", "2a", 0, 0.6499, 0.3214], ["S", "4b", 0.1871, 0.8003, 0.9076]], "relaxed_in": "r²SCAN", "starting_structure": "a calculated one from the Alexandria database"}, "ground_state": {"method": "r²SCAN", "program": "dft", "energy_above_hull_meV_per_atom": 58, "magnetic_order": "none"}, "notes_on_the_results": {"notes": ["The crystal is so anisotropic that its polycrystal's shear modulus, and what follows from that, is only a rough guide."]}, "run_times": {"this_property": ["r²SCAN relaxation in a fixed cell for the elastic constants, 7 runs (16 atoms, 72 k-points): from 19 s (5 steps) to 32 s (7 steps) on 16 vCPUs (AMD EPYC), summing to 3.1 min."]}}